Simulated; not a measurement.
{"film": "amorphous InGaZnO₄", "gas": "H₂", "method": "Plane-wave PAW DFT in VASP 6.6.1, at Γ, in fixed periodic cells with one neutral molecule or atom of the gas. The learned potential PET-MAD-S 1.6, with D3, proposed the sites and paths, and chose the optimiser's steps. Any structure here was then relaxed on r²SCAN+rVV10's own forces, with a cutoff of 400 eV and VASP's standard PAW datasets for most non-metals. Those settings also gave the vibrations, and leave multiple bonds such as N₂'s about 1% too long. Energies are single points at those structures, with more accurate datasets and a cutoff of 600 eV, in r²SCAN+rVV10, rev-vdW-DF2, PBE0-D3(BJ) and r²SCAN. The last lacks long-range dispersion, and any of them may prefer another site or path than the first's. Spin is assumed to be absent. Energies have no zero-point or thermal term, unless they say so.", "cells": "The film is modelled by 6 periodic cells, with no surface, which were chosen from 8 for a low energy and a wide gap. First the learned potential PET-MAD-S 1.6 quenched them from the melt at a median of about 60 K/ps, with springs to keep hot anions from pairing. r²SCAN, in an earlier build of our DFT code, then aged each by keeping whichever of over 100 local disturbances lowered it, and r²SCAN+rVV10 relaxed it to zero stress. This case tried 5 of them, with their atoms relaxed again in VASP.", "check_against_measurements": "This case has no verdict of its own. r²SCAN+rVV10's medians, with zero-point energy, were compared with measurements by marks that were set beforehand. For He, Ne, H₂, O₂, Ar and N₂ in plain, melt-quenched amorphous SiO₂ they're 0.07 eV from silica glass's heats of solution on average, and five bind too strongly. That passes the mark of 0.1 eV, but is 64% of their mean size, so it shows little more than that they're small. SiO₂ of ordinary density that was built by bond switching does the same.", "known_errors": "These are in r²SCAN+rVV10, with percentages of the values' mean size. A case's cells scatter by 0.12 eV (33%) on average, as a standard deviation, so a median of five is itself rough. In cells of 22 films, nearly all of light elements, eight k-points, relaxing at the final settings, or single points in a second code (our DFT code) each moved the value by at most 0.006 eV (under 2%) on average, as did eight copies of the cell with one molecule, in the learned potential. A harder search from another seed found a site more than 0.05 eV lower in 1 of 30 cells, by 0.38 eV (57% of that one).", "film_alone": {"atoms_in_a_cell": {"Ga": 15, "In": 15, "O": 60, "Zn": 15}, "density_g_per_cm3": 6.11, "median_gap_at_Γ_eV": {"r²SCAN+rVV10": 1.43, "rev-vdW-DF2": 0.98, "PBE0-D3(BJ)": 3.34, "r²SCAN": 1.48}}, "definitions": "A cell's energy of solution is that of moving one molecule or atom from the vacuum to the lowest site found in that cell, and is negative where it binds. The gas has to stay whole, with no new covalent bond, though it may bind to a metal's ion, and H₂O, NH₃, HF and H₂ to any cation. The potential relaxed it from dozens of starts in each cell, and r²SCAN+rVV10 from the lowest few of those. A real film also has rare sites that cells so small lack, which could hold the first of a gas more tightly. The gas's vibrations are harmonic, with the film held. One whose force constant is negative or under 0.05 eV/Å² is listed as soft, and is raised to that wherever it's used. The film's strain energy is that of its atoms as they stand, with the gas taken away, minus the relaxed film's. Two of the film's atoms count as bonded up to 0.33 Å beyond their covalent radii's sum, but not a metal to a metal, Si or Ge, nor two cations that only share an edge. A bond is listed as broken or made only if their distance also changes by more than 0.5 Å.", "cells_with_a_value": 5, "doubts": ["Some of these results are doubtful; see the notes after them."], "free_gas_in_r²SCAN+rVV10": {"bonds_Å": [0.742], "wavenumbers_per_cm": [4400]}, "median_energy_of_solution_eV": {"r²SCAN+rVV10": 0.19, "rev-vdW-DF2": 0.31, "PBE0-D3(BJ)": 0.16, "r²SCAN": 0.32}, "methods_with_dispersion_agree": {"on_the_sign": true, "spread_eV": 0.15, "as_a_percent_of_r²SCAN+rVV10's": 79}, "r²SCAN+rVV10's_median_with_the_gas's_zero-point_energy_eV": 0.32, "by_cell": {"cell 1": {"energy_above_the_free_gas_eV": {"r²SCAN+rVV10": 0.23, "rev-vdW-DF2": 0.37, "PBE0-D3(BJ)": 0.21, "r²SCAN": 0.36}, "r²SCAN+rVV10": {"zero-point_energy_above_the_free_gas's_eV": 0.17, "gas's_wavenumbers_per_cm": [330, 540, 680, 730, 910, 3980], "gas's_bonds_Å": [0.766], "nearest_contacts_Å": "H···O 1.99, H···O 2.01, H···In 2.24, H···O 2.57, H···O 2.62, H···Ga 2.68", "gas's_Bader_charge": 0.0, "from_its_centre_to_the_untouched_film's_nearest_atom_Å": 2.04, "film's_largest_move_Å": "Zn 0.76", "film's_strain_energy_eV": 0.11, "film's_bonds_changed": {"broken": {"Zn–O": 1}, "made": {"Zn–O": 1}}, "gas's_atoms_from_its_centre_Å": "H -0.34 0.16 -0.07; H 0.34 -0.16 0.07", "film's_atoms_within_4_Å_of_that_centre": "In 0.55 1.60 1.46; O 1.80 -1.46 -0.29; O -2.33 -0.02 0.12; O 1.73 1.89 -0.64; O -1.06 -1.76 -1.72; Ga 0.74 -2.23 -1.57; O -1.36 0.92 2.36; Ga -2.09 -0.74 1.85; O -0.82 1.64 -2.31; O 2.01 0.27 2.17; O -0.99 2.81 0.66; In 2.75 0.13 -1.46; Ga -2.55 1.80 0.72; O -0.81 -1.83 2.51; O 1.33 -0.71 -2.91; Ga -2.82 -0.83 -1.52; Zn -0.49 -0.07 -3.28; Ga 0.70 2.61 -2.07; In 0.11 -3.32 1.47; In 3.08 -1.38 1.43; O 0.31 -3.90 -0.55"}}, "cell 2": {"energy_above_the_free_gas_eV": {"r²SCAN+rVV10": 0.3, "rev-vdW-DF2": 0.36, "PBE0-D3(BJ)": 0.34, "r²SCAN": 0.45}, "r²SCAN+rVV10": {"zero-point_energy_above_the_free_gas's_eV": 0.16, "gas's_wavenumbers_per_cm": [440, 550, 600, 630, 770, 3990], "gas's_bonds_Å": [0.762], "nearest_contacts_Å": "H···O 1.84, H···O 2.34, H···Ga 2.45, H···O 2.49, H···O 2.50, H···Ga 2.50", "gas's_Bader_charge": -0.01, "from_its_centre_to_the_untouched_film's_nearest_atom_Å": 2.14, "film's_largest_move_Å": "O 0.40", "film's_strain_energy_eV": 0.12, "film's_bonds_changed": "none", "gas's_atoms_from_its_centre_Å": "H 0.35 -0.14 -0.02; H -0.35 0.14 0.02", "film's_atoms_within_4_Å_of_that_centre": "O -2.16 0.50 0.08; O 1.16 1.95 -1.13; Ga 0.61 0.73 -2.35; O 0.91 1.45 1.98; O 1.70 -1.56 1.26; In -0.20 -2.49 0.87; O 0.77 -2.39 -0.99; O -1.03 -1.14 2.27; O -0.98 -0.20 -2.62; Ga 2.34 -1.36 -0.76; Zn 0.84 -0.40 2.71; O -2.17 -1.99 -0.35; Ga -2.62 -1.01 1.23; In 2.45 1.75 0.70; Ga -2.64 -0.16 -1.63; O 1.92 -0.55 -2.46; O 3.37 0.07 -0.08; Zn -0.14 3.37 -0.90; Zn 0.11 -2.36 -2.78; In -2.93 2.00 1.28; O -1.67 3.57 0.26"}}, "cell 3": {"energy_above_the_free_gas_eV": {"r²SCAN+rVV10": -0.11, "rev-vdW-DF2": -0.02, "PBE0-D3(BJ)": -0.12, "r²SCAN": 0.03}, "r²SCAN+rVV10": {"zero-point_energy_above_the_free_gas's_eV": 0.11, "gas's_wavenumbers_per_cm": [230, 370, 410, 460, 600, 4160], "gas's_bonds_Å": [0.757], "nearest_contacts_Å": "H···O 2.20, H···O 2.34, H···Zn 2.43, H···O 2.57, H···O 2.67, H···Ga 2.69", "gas's_Bader_charge": -0.01, "from_its_centre_to_the_untouched_film's_nearest_atom_Å": 2.5, "film's_largest_move_Å": "O 0.07", "film's_strain_energy_eV": 0.02, "film's_bonds_changed": "none", "gas's_atoms_from_its_centre_Å": "H -0.34 0.08 0.13; H 0.34 -0.08 -0.13", "film's_atoms_within_4_Å_of_that_centre": "Zn -0.61 -1.23 -2.05; O -2.00 0.30 1.57; O 2.66 -0.38 -0.35; O 1.28 2.41 -0.29; O 0.92 -0.09 -2.64; O -1.16 -2.05 1.61; Ga -2.67 -1.19 0.59; Zn 1.19 1.78 -2.14; O -2.32 -1.52 -1.22; O -0.17 -3.00 -1.09; In 0.57 2.70 1.73; O 0.39 1.08 3.09; Ga -0.02 -3.22 0.76; In -0.89 -0.56 3.18; Ga 2.80 -1.56 1.05; Ga 2.51 -0.91 -2.12; O -1.07 3.25 0.56; Zn 3.02 1.79 0.35; O -2.11 1.09 -2.81; O 2.46 -0.70 2.65; O 1.82 -3.13 1.03; O -3.97 0.15 -0.07"}}, "cell 4": {"energy_above_the_free_gas_eV": {"r²SCAN+rVV10": 0.19, "rev-vdW-DF2": 0.31, "PBE0-D3(BJ)": 0.16, "r²SCAN": 0.32}, "r²SCAN+rVV10": {"zero-point_energy_above_the_free_gas's_eV": 0.14, "gas's_wavenumbers_per_cm": [190, 390, 440, 640, 850, 4070], "gas's_bonds_Å": [0.761], "nearest_contacts_Å": "H···O 2.04, H···O 2.17, H···In 2.22, H···O 2.46, H···O 2.72, H···Zn 2.80", "gas's_Bader_charge": 0.01, "from_its_centre_to_the_untouched_film's_nearest_atom_Å": 2.06, "film's_largest_move_Å": "O 0.24", "film's_strain_energy_eV": 0.1, "film's_bonds_changed": "none", "gas's_atoms_from_its_centre_Å": "H -0.14 0.06 0.35; H 0.14 -0.06 -0.35", "film's_atoms_within_4_Å_of_that_centre": "In -2.10 -0.86 -0.15; O 2.06 0.24 -0.99; O -1.90 0.47 1.55; O 0.84 -0.42 2.56; Zn 2.45 -1.15 0.77; O 1.25 -2.67 -0.03; Ga 1.82 2.05 -1.25; O 0.11 2.70 -1.33; O -1.37 -2.36 1.33; O 0.03 0.19 -3.05; Zn -0.16 -2.82 -1.29; O -1.67 -1.82 -2.01; Ga 1.72 -0.55 -2.63; O -2.86 0.83 -1.18; Ga -1.20 1.86 2.47; O 0.47 2.57 2.06; Ga -0.66 1.87 -2.78; In -1.03 -0.92 3.15; Zn 1.97 1.32 2.83; O 0.96 -2.22 -2.87; O 3.42 0.13 1.95"}}, "cell 5": {"energy_above_the_free_gas_eV": {"r²SCAN+rVV10": 0.01, "rev-vdW-DF2": 0.13, "PBE0-D3(BJ)": 0.0, "r²SCAN": 0.14}, "r²SCAN+rVV10": {"zero-point_energy_above_the_free_gas's_eV": 0.13, "gas's_wavenumbers_per_cm": [260, 300, 460, 640, 800, 4040], "gas's_bonds_Å": [0.765], "nearest_contacts_Å": "H···Zn 2.00, H···O 2.17, H···O 2.46, H···O 2.61, H···O 2.68, H···O 2.70", "gas's_Bader_charge": 0.01, "from_its_centre_to_the_untouched_film's_nearest_atom_Å": 2.01, "film's_largest_move_Å": "O 0.12", "film's_strain_energy_eV": 0.04, "film's_bonds_changed": "none", "gas's_atoms_from_its_centre_Å": "H 0.28 -0.26 -0.02; H -0.28 0.26 0.02", "film's_atoms_within_4_Å_of_that_centre": "Zn 0.78 1.36 -1.28; O 0.29 -2.25 0.84; O -2.64 -0.36 -0.28; O 2.01 1.80 0.26; In -1.75 -1.92 0.77; O 0.69 -0.11 2.77; O 0.20 -2.08 -1.99; O -0.87 2.76 -0.42; O -0.96 0.95 -2.64; O 2.95 -0.76 -0.35; Zn 2.11 -1.52 -1.87; O 1.51 0.26 -2.85; Ga 1.23 -1.80 2.40; In -2.49 1.57 -1.39; Ga -0.32 -0.76 -3.16; In 1.54 1.74 2.37; O -2.40 -0.78 2.53; O -0.51 2.23 2.94; Zn -1.00 0.25 3.58; Ga 3.67 0.71 0.47; In -1.81 3.03 1.55; Ga 1.06 -3.80 0.27; O 1.34 3.04 -2.19"}}}, "notes_on_the_results": {"doubts": ["The gas broke up or bonded to the film in 98 of the learned potential's 1478 relaxations to a site. Those runs are left out. Many starts force it into tight places, so that share isn't a likelihood. Such a reaction could hold it more tightly, or carry it through in another form.", "At cell 2's lowest site, the film's relaxation with the gas taken out failed, so that energy may include a settling of the film's own."]}, "run_times": ["r²SCAN+rVV10 relaxation and vibrations of the free gas, in VASP (2 atoms): 198 s on 16 vCPUs (AMD EPYC).", "single points in r²SCAN+rVV10, then rev-vdW-DF2, then r²SCAN, then PBE0-D3(BJ), in VASP, 16 runs (2 to 107 atoms): 162 to 16,481 s each on 16 vCPUs (AMD EPYC, Intel Xeon).", "r²SCAN+rVV10 relaxation of the film alone, in VASP, 11 runs (105 atoms): 602 to 6,143 s each on 16 vCPUs (AMD EPYC, Intel Xeon).", "the search for sites and paths with the learned potential PET-MAD-S 1.6, 5 runs (107 atoms): 3,275 to 10,343 s each on 16 vCPUs (AMD EPYC).", "r²SCAN+rVV10 relaxation of the gas at a site, in VASP, 15 runs (107 atoms): 478 to 2,693 s each on 16 vCPUs (AMD EPYC, Intel Xeon).", "r²SCAN+rVV10 search for the saddle at a top, in VASP, 40 runs (107 atoms): 924 to 5,985 s each on 16 vCPUs (AMD EPYC, Intel Xeon).", "r²SCAN+rVV10 relaxations from both sides of the highest top, in VASP, 5 runs (107 atoms): 3,195 to 10,415 s each on 16 vCPUs (AMD EPYC, Intel Xeon).", "single points in r²SCAN+rVV10, in VASP, 10 runs (105 atoms): 991 to 3,015 s each on 16 vCPUs (AMD EPYC, Intel Xeon).", "r²SCAN+rVV10 vibrations of the gas in the held film, in VASP, 10 runs (107 atoms): 1,423 to 5,940 s each on 16 vCPUs (AMD EPYC, Intel Xeon).", "a relaxation of the film alone, in VASP, with no result: 1,426 s on 16 vCPUs (AMD EPYC)."]}